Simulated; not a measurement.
{"formula": "HfRuGa", "space_group": "P-62m", "property": "relaxed structure and formation energy", "method": {"name": "r²SCAN", "program": "dft", "known_error": "On alloys and other crystals with few anions or none in our tests, it missed measured formation enthalpies by 0.05 eV per atom and volumes by 1.5% on average. Its competing phases and elements may have used any of our builds. Put on one zero, their energies agreed within 0.13 meV per atom in nine of ten, but about one magnetic run in fifty ended in another state."}, "notes": ["A learned potential took the relaxation's first steps, and DFT finished it. No distortion of lower symmetry was looked for, except any that an order of spins or orbitals brings, so the crystal may be unstable against one.", "The values with spin–orbit coupling rest on a further run, with no atom moved. All the others leave it out.", "The hull is built from a list of measured and predicted phases of these elements, in the same method. Most of those were relaxed by a learned potential and then loosely by DFT, which in a few left the potential's cell as it was.", "In our tests the cohesive energies of 22 transition metals missed by 0.4 eV per atom on average, and a compound carries its elements' errors in proportion.", "The states at the Fermi level are averaged over about 0.1 eV.", "A label such as Ru1 counts that element's sites, in the structure's order.", "The formation energy is relative to hcp Hf, hcp Ru and α-Ga."], "structure": {"cell": {"a": 7.262, "c": 3.248}, "sites": [["Hf", "3f", 0.3902, 0, 0], ["Ru", "1a", 0, 0, 0], ["Ru", "2d", "1/3", "2/3", 0.5], ["Ga", "3g", 0.7249, 0, 0.5]], "relaxed_in": "r²SCAN", "before_relaxation": {"source": "a calculated one from the Alexandria database", "space_group": "P-62m", "cell": {"a": 7.288, "c": 3.289}, "sites": [["Hf", "3f", 0.3917, 0, 0], ["Ru", "1a", 0, 0, 0], ["Ru", "2d", "1/3", "2/3", 0.5], ["Ga", "3g", 0.7251, 0, 0.5]]}}, "values": {"formation_energy_eV_per_atom": -0.635, "energy_above_hull_meV_per_atom": 63, "cohesive_energy_eV_per_atom": 5.8, "band_gap_eV": 0.0, "states_at_fermi_level_per_eV_per_atom": 0.68, "unenhanced_sommerfeld_coefficient_mJ_per_K2_per_mol_of_atoms": 1.59, "density_g_per_cm3": 11.73, "volume_Å3_per_atom": 16.48, "magnetic_order": "none", "formation_energy_with_spin_orbit_eV_per_atom": -0.638, "band_gap_with_spin_orbit_eV": 0.0, "states_at_fermi_level_with_spin_orbit_per_eV_per_atom": 0.66, "dimensions_of_bonding": 3, "is_polar": false, "nearest_neighbours_Å": {"Ru–Ga": 2.57, "Hf–Ru": 2.77}, "neighbours": {"Hf": "5 Ru (4 at 2.77 and 1 at 2.83 Å), 6 Ga (2 at 2.92 and 4 at 3.00 Å) and 2 Hf at 3.25 Å", "Ru1": "6 Ga at 2.57 Å and 3 Hf at 2.83 Å", "Ru2": "3 Ga at 2.66 Å, 6 Hf at 2.77 Å and 2 Ru at 3.25 Å", "Ga": "4 Ru (2 at 2.57 and 2 at 2.66 Å), 6 Hf (2 at 2.92 and 4 at 3.00 Å) and 2 Ga at 3.25 Å"}, "lowest_mixture_of_other_formulas": [{"formula": "Hf5Ru6Ga", "space_group": "Immm", "share_of_atoms": 0.54, "formation_energy_eV_per_atom": -0.809, "structure_is_by_analogy": true}, {"formula": "Hf2Ga3", "space_group": "Fdd2", "share_of_atoms": 0.27, "formation_energy_eV_per_atom": -0.561, "structure_is_from": "the Materials Project"}, {"formula": "RuGa2", "space_group": "Fddd", "share_of_atoms": 0.189, "formation_energy_eV_per_atom": -0.439, "structure_is_from": "the Materials Project"}], "energy_above_that_mixture_meV_per_atom": 37}, "notes_on_the_results": {"notes": ["The crystal lies 63 meV per atom above another structure of this formula, one built by analogy with a form of HfRuSi, in space group P-62m too but with its atoms arranged differently. That structure has a formation energy of −0.698 eV per atom and 16.1 Å³ per atom, and is listed with 9 atoms in its primitive cell. On its own mesh of k-points, that structure's gap is zero in r²SCAN.", "No lower state came from starting with parallel or opposed spins."]}, "run_times": {"relaxation_and_ground_state": ["The learned potential PET-MAD, first guess at the structure, which DFT may not use (9 atoms): 13 s on 4 vCPUs (AMD EPYC).", "r²SCAN single point, 10 runs (9 atoms): from 18 s (275 k-points, light settings) to 41 s (735 k-points) on 4 vCPUs (Intel Xeon), summing to 4.7 min.", "r²SCAN single point, 3 runs (18 atoms, spin-polarised, light settings): from 21 s (150 k-points) to 55 s (198 k-points) on 16 vCPUs (Intel Xeon), summing to 1.8 min.", "r²SCAN relaxation (9 atoms, 300 k-points, 5 steps): 46 s on 4 vCPUs (Intel Xeon).", "r²SCAN single point with band energies (9 atoms, 432 k-points, bands at 144 k-points): 17 s on 16 vCPUs (Intel Xeon).", "r²SCAN single point with density of states (9 atoms, 144 k-points, 1,152-point k-mesh for the density of states): 35 s on 4 vCPUs (Intel Xeon).", "r²SCAN+SOC single point with density of states (9 atoms, 144 k-points, 1,152-point k-mesh for the density of states): 51 s on 16 vCPUs (Intel Xeon).", "Together these used 72 vCPU-minutes."]}}